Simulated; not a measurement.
{"material": "amorphous SiO₂/largely crystalline HfO₂ with an oxide layer of 50% Al and 50% Na", "family": "dipole layers between amorphous silica and largely crystalline hafnia", "design": {"dopant": "Na", "codopant": "Al", "share": 50}, "added_cations_1e14_per_cm2": {"Al": 3.63, "Na": 3.63}, "method": "Learned potentials made this structure. NEP89 quenched the two films, and PET-MAD relaxed them, and then, with every mass set to 25 u, melted the middle of the stack at 5000 K, held it at 3200 K for 4.5 ps, cooled it to 1400 K in 9 ps and then to 100 K, and relaxed it. r²SCAN at 500 eV (PAW, Γ point, dipole correction) then relaxed it for up to 12 steps, towards 0.12 eV/Å. Atoms tagged 0 stayed where the potentials put them, and those tagged 2 moved as one body. The undoped stacks' and crystalline oxides' values were calculated beforehand in the DFT code, with the same PAW files. A threshold shift is the vacuum step of a blank, which is the same stack with a layer of HfO₂, less this stack's.", "check_against_measurements": "This method missed its check: for six elements, differences between mean shifts were 0.32 V off, where 0.25 was allowed and predicting no change gives 0.44. That supports a large change's direction, and not its size. The other quantities are unchecked. Measured with Al alone, in other stacks: +40 mV for each 10¹⁴/cm² (Suarez-Segovia et al., IEEE Electron Device Letters), and +0.12 V for 0.56 nm of its oxide (Zheng et al., IEEE Transactions on Electron Devices, 2022). No measured shift was compared for Na.", "limits": "There is no silicon channel, gate metal or fixed charge, and the layer was put at the interface by hand. The potentials have no explicit long-range electrostatics. PET-MAD's energies favour large dipoles more than r²SCAN's do, so it probably exaggerates differences between layers. The slab's free faces can set its gap. The melt's height is fixed by an assumed volume for each oxide, which the added thickness mostly repeats.", "note": "This is one small glass. Its step scatters from glass to glass by 0.6 to 1.2 V, depending on the layer, so only the mean of many is a prediction. A state's shares are as the DFT code divides it among the atoms, and another division would give other shares.", "zero_of_the_shifts": "The blank only adds HfO₂ to HfO₂, which should shift nothing, yet its vacuum step lies 0.26 ± 0.05 V from that of the stack with no layer, for an unknown cause. So the zero of these shifts is unsure by about that much, and those from the blank were mostly more negative than the measured ones.", "threshold_shift_of_all_cells_V": {"mean": -0.811, "standard_error": 0.077, "cells": 125, "mean_from_the_stack_with_no_layer": -0.545}, "r2SCAN": {"vacuum_step_hafnia_less_silica_eV": -2.032, "slab_gap_eV": 3.037, "highest_filled_state_shares": {"O": 0.93, "Si": 0.06, "Hf": 0.0, "Al": 0.0, "Na": 0.01}, "lowest_empty_state_shares": {"O": 0.4, "Si": 0.0, "Hf": 0.6, "Al": 0.0, "Na": 0.0}, "threshold_shift_V": 0.414, "largest_force_left_eV_per_angstrom": 0.12, "dopants": {"Al": {"effective_coordination_number": 3.95, "oxygen_bond_angstrom": 1.769, "share_of_its_oxygens_on_Si": 0.43, "share_of_its_oxygens_on_Hf": 0.71}, "Na": {"effective_coordination_number": 4.78, "oxygen_bond_angstrom": 2.414, "share_of_its_oxygens_on_Si": 0.7, "share_of_its_oxygens_on_Hf": 0.5}}, "Si_O_Si_bridges": 42, "oxygens_on_one_Si": 12, "O_O_bonds": 0}, "structure_from_the_learned_potentials": {"cell_angstrom": [10.5, 10.5, 28.0], "elements": "O O O O Si O Si O O O O O Si O O Si Si Si O Si Si O O O Si O Si O O Si O O O Si O O O O O Si Si O O Si O O O O O Si Si O O O O O O Si Si O Si O O O Si Si O O Si O O Si O O Hf Hf O O O O O O O O O Hf Hf O Hf O Hf Hf Hf Hf O O Hf O Hf O O O O O O O O Hf Hf O Hf Hf Hf O O O Hf O O O O O O Hf O Hf O O O O O O Hf Hf O O O Hf O O O O Hf Hf Al O O Al O Na Al Na Na O O O O Na O Al", "tags": "1011000011011110101110010000111011011111000100010111010000001110010100101121121211222112121112222122121112122222112222212112111112122121111222121111111111111111", "positions_angstrom": [[3.653, 9.027, 9.364], [8.443, 6.073, 7.654], [3.095, 7.165, 13.056], [4.196, 2.263, 12.959], [9.724, 2.888, 8.135], [2.887, 0.908, 7.84], [4.263, 3.494, 6.808], [10.034, 6.24, 5.644], [0.96, 9.332, 9.782], [0.274, 0.644, 11.53], [4.219, 4.968, 6.141], [9.666, 6.755, 9.958], [3.234, 1.888, 9.081], [5.365, 7.316, 10.11], [0.089, 4.124, 14.19], [7.697, 0.242, 5.665], [0.417, 2.058, 10.67], [8.454, 5.959, 6.021], [8.172, 4.275, 12.994], [0.932, 4.311, 12.855], [1.952, 7.046, 11.969], [3.634, 6.554, 8.002], [2.22, 6.694, 5.838], [6.146, 5.457, 12.231], [1.938, 1.7, 6.753], [7.77, 4.581, 5.431], [6.352, 8.117, 5.925], [4.83, 7.526, 5.78], [7.865, 4.792, 10.213], [5.774, 2.389, 13.116], [7.968, 9.499, 14.354], [3.028, 2.708, 6.052], [8.927, 8.95, 8.848], [9.008, 5.594, 9.17], [8.655, 2.882, 6.948], [9.719, 1.99, 9.547], [5.041, 9.504, 11.584], [2.495, 4.118, 13.169], [1.943, 2.224, 10.019], [7.224, 4.378, 11.64], [7.491, 9.409, 8.308], [9.236, 10.458, 5.222], [0.541, 7.594, 7.739], [1.124, 9.781, 11.303], [6.641, 9.567, 5.193], [3.904, 3.24, 8.4], [10.012, 4.357, 8.77], [4.284, 1.067, 9.994], [6.643, 8.289, 7.507], [3.841, 7.394, 9.437], [7.351, 8.25, 13.569], [2.655, 10.23, 11.575], [7.672, 0.173, 7.299], [6.652, 9.633, 9.666], [0.144, 10.117, 7.506], [0.609, 8.67, 5.338], [5.844, 3.1, 6.637], [0.024, 8.908, 8.587], [0.727, 7.261, 6.138], [7.322, 1.73, 5.113], [6.163, 8.595, 10.812], [0.333, 3.285, 11.714], [2.72, 6.839, 10.508], [1.306, 0.767, 5.581], [0.179, 10.134, 5.876], [3.922, 10.097, 10.577], [0.671, 2.4, 7.554], [7.327, 8.352, 11.912], [3.73, 6.478, 6.405], [7.495, 7.1, 5.379], [6.43, 2.928, 11.683], [7.357, 3.101, 6.019], [5.009, 5.376, 19.249], [2.16, 5.183, 18.779], [7.427, 7.103, 22.459], [0.827, 3.679, 18.784], [8.184, 6.92, 13.921], [8.575, 1.854, 22.887], [2.597, 4.49, 16.189], [8.901, 3.605, 21.074], [10.347, 0.319, 17.113], [0.165, 8.85, 19.158], [3.325, 5.35, 22.884], [0.927, 3.601, 20.881], [0.888, 8.853, 22.84], [0.95, 0.212, 18.736], [3.694, 3.68, 14.692], [8.576, 8.852, 22.887], [6.212, 3.651, 18.784], [6.176, 3.606, 20.874], [3.93, 8.807, 17.279], [3.783, 1.665, 17.49], [0.781, 6.954, 18.648], [7.427, 3.604, 22.46], [3.331, 8.857, 22.883], [6.135, 8.855, 22.828], [4.767, 8.856, 21.354], [4.832, 3.607, 17.33], [10.019, 8.854, 21.365], [3.33, 1.854, 22.883], [7.459, 5.333, 18.262], [3.646, 3.604, 21.066], [0.938, 8.382, 12.118], [3.448, 1.902, 15.589], [2.672, 10.284, 17.868], [3.651, 7.104, 21.074], [9.864, 3.705, 17.292], [4.766, 1.856, 21.353], [7.43, 0.102, 22.46], [0.886, 1.855, 22.842], [10.018, 1.855, 21.366], [2.18, 3.602, 22.464], [6.508, 0.061, 18.586], [3.726, 8.724, 15.341], [8.899, 7.107, 21.069], [6.13, 5.354, 22.831], [2.18, 7.104, 22.465], [6.177, 7.102, 20.872], [0.929, 7.106, 20.88], [4.612, 5.709, 14.992], [3.65, 0.106, 21.067], [2.524, 7.364, 17.643], [5.104, 0.078, 17.186], [2.185, 0.103, 22.465], [2.12, 2.154, 18.497], [6.408, 7.149, 18.799], [7.508, 2.062, 18.563], [10.178, 1.857, 19.222], [5.048, 1.823, 19.219], [0.882, 5.358, 22.832], [5.163, 7.078, 17.245], [8.573, 5.356, 22.883], [4.764, 5.353, 21.356], [3.672, 5.496, 17.458], [6.134, 1.856, 22.827], [5.029, 8.849, 19.203], [10.16, 5.329, 19.325], [6.619, 5.564, 14.209], [7.51, 8.78, 18.522], [8.903, 0.104, 21.074], [0.929, 0.103, 20.885], [6.178, 0.103, 20.874], [9.053, 1.784, 17.236], [10.014, 5.357, 21.359], [7.603, 0.614, 14.934], [0.897, 5.831, 12.218], [5.83, 3.59, 14.281], [8.922, 5.267, 17.166], [6.42, 1.078, 13.766], [3.824, 0.196, 13.937], [4.172, 7.356, 14.371], [9.051, 8.842, 16.689], [9.42, 6.961, 12.037], [7.623, 0.362, 16.714], [8.081, 4.821, 15.619], [5.874, 7.695, 14.01], [9.921, 6.72, 17.205], [3.944, 4.014, 11.348], [8.701, 2.065, 15.147], [8.956, 3.716, 14.493]]}, "structure_after_r2SCAN": {"cell_angstrom": [10.5, 10.5, 28.0], "elements": "O O O O Si O Si O O O O O Si O O Si Si Si O Si Si O O O Si O Si O O Si O O O Si O O O O O Si Si O O Si O O O O O Si Si O O O O O O Si Si O Si O O O Si Si O O Si O O Si O O Hf Hf O O O O O O O O O Hf Hf O Hf O Hf Hf Hf Hf O O Hf O Hf O O O O O O O O Hf Hf O Hf Hf Hf O O O Hf O O O O O O Hf O Hf O O O O O O Hf Hf O O O Hf O O O O Hf Hf Al O O Al O Na Al Na Na O O O O Na O Al", "tags": "1011000011011110101110010000111011011111000100010111010000001110010100101121121211222112121112222122121112122222112222212112111112122121111222121111111111111111", "positions_angstrom": [[3.653, 9.049, 9.323], [8.443, 6.073, 7.654], [3.14, 7.096, 12.888], [4.239, 2.246, 12.72], [9.724, 2.888, 8.135], [2.887, 0.908, 7.84], [4.263, 3.494, 6.808], [10.034, 6.24, 5.644], [0.965, 9.345, 9.773], [0.269, 0.64, 11.526], [4.219, 4.968, 6.141], [9.692, 6.749, 9.942], [3.236, 1.882, 9.077], [5.326, 7.307, 10.077], [0.14, 4.103, 14.093], [7.697, 0.242, 5.665], [0.407, 2.037, 10.634], [8.454, 5.959, 6.021], [8.22, 4.271, 12.825], [0.949, 4.301, 12.737], [1.932, 7.039, 11.876], [3.634, 6.554, 8.002], [2.22, 6.694, 5.838], [6.124, 5.36, 12.085], [1.938, 1.7, 6.753], [7.77, 4.581, 5.431], [6.352, 8.117, 5.925], [4.83, 7.526, 5.78], [7.841, 4.797, 10.076], [5.819, 2.321, 12.901], [8.044, 9.446, 14.154], [3.028, 2.708, 6.052], [8.924, 8.951, 8.859], [9.026, 5.604, 9.139], [8.655, 2.882, 6.948], [9.7, 1.969, 9.525], [5.032, 9.481, 11.557], [2.523, 4.082, 12.949], [1.934, 2.182, 10.002], [7.253, 4.332, 11.493], [7.491, 9.409, 8.308], [9.236, 10.458, 5.222], [0.541, 7.594, 7.739], [1.129, 9.788, 11.292], [6.641, 9.567, 5.193], [3.904, 3.24, 8.4], [10.012, 4.357, 8.77], [4.308, 1.068, 9.967], [6.643, 8.289, 7.507], [3.813, 7.416, 9.398], [7.383, 8.18, 13.438], [2.664, 10.234, 11.541], [7.672, 0.173, 7.299], [6.626, 9.648, 9.644], [0.144, 10.117, 7.506], [0.609, 8.67, 5.338], [5.844, 3.1, 6.637], [0.024, 8.908, 8.587], [0.727, 7.261, 6.138], [7.322, 1.73, 5.113], [6.139, 8.579, 10.756], [0.292, 3.294, 11.626], [2.645, 6.865, 10.4], [1.306, 0.767, 5.581], [0.179, 10.134, 5.876], [3.931, 10.104, 10.542], [0.671, 2.4, 7.554], [7.336, 8.272, 11.793], [3.73, 6.478, 6.405], [7.495, 7.1, 5.379], [6.531, 2.851, 11.505], [7.357, 3.101, 6.019], [4.97, 5.3, 18.954], [2.115, 5.117, 18.502], [7.397, 7.027, 22.156], [0.812, 3.603, 18.484], [8.209, 6.858, 13.818], [8.544, 1.777, 22.584], [2.578, 4.41, 15.918], [8.871, 3.529, 20.771], [10.319, 0.244, 16.812], [0.118, 8.776, 18.868], [3.294, 5.274, 22.582], [0.897, 3.524, 20.578], [0.858, 8.777, 22.537], [0.906, 0.137, 18.432], [3.731, 3.593, 14.446], [8.546, 8.775, 22.584], [6.171, 3.582, 18.483], [6.145, 3.529, 20.572], [3.888, 8.735, 17.022], [3.743, 1.574, 17.209], [0.742, 6.891, 18.349], [7.397, 3.527, 22.158], [3.3, 8.781, 22.581], [6.104, 8.779, 22.526], [4.736, 8.779, 21.051], [4.796, 3.527, 17.037], [9.988, 8.778, 21.062], [3.299, 1.778, 22.58], [7.43, 5.266, 18.012], [3.616, 3.527, 20.763], [0.952, 8.386, 12.104], [3.422, 1.816, 15.317], [2.637, 10.213, 17.594], [3.62, 7.028, 20.771], [9.857, 3.626, 17.005], [4.736, 1.779, 21.051], [7.4, 0.026, 22.158], [0.855, 1.779, 22.539], [9.988, 1.778, 21.063], [2.15, 3.526, 22.161], [6.478, -0.001, 18.285], [3.71, 8.673, 15.098], [8.869, 7.03, 20.766], [6.099, 5.278, 22.528], [2.15, 7.027, 22.162], [6.146, 7.026, 20.57], [0.898, 7.03, 20.577], [4.623, 5.623, 14.769], [3.619, 0.03, 20.764], [2.483, 7.292, 17.362], [5.073, 0.002, 16.903], [2.154, 0.027, 22.163], [2.067, 2.07, 18.193], [6.373, 7.08, 18.499], [7.471, 2.008, 18.28], [10.133, 1.78, 18.925], [5.01, 1.753, 18.925], [0.852, 5.282, 22.53], [5.126, 7.007, 16.958], [8.542, 5.28, 22.581], [4.733, 5.277, 21.053], [3.629, 5.425, 17.177], [6.104, 1.78, 22.525], [4.997, 8.768, 18.918], [10.102, 5.25, 19.009], [6.636, 5.494, 14.051], [7.461, 8.705, 18.18], [8.872, 0.027, 20.772], [0.898, 0.026, 20.582], [6.147, 0.027, 20.571], [9.034, 1.714, 16.97], [9.984, 5.281, 21.057], [7.638, 0.563, 14.67], [0.887, 5.832, 12.152], [5.885, 3.487, 14.101], [8.922, 5.193, 16.963], [6.42, 0.977, 13.533], [3.869, 0.133, 13.728], [4.211, 7.292, 14.186], [9.054, 8.759, 16.337], [9.471, 6.978, 12.001], [7.594, 0.32, 16.443], [8.068, 4.728, 15.434], [5.913, 7.637, 13.897], [9.897, 6.661, 16.914], [4.054, 4.13, 11.169], [8.722, 2.006, 14.886], [9.0, 3.676, 14.306]]}, "run_times": ["melt and quench of 2 cells with the learned potential PET-MAD, 64 runs (160 atoms): 2,497 to 6,176 s each on 4 vCPUs (AMD EPYC, Intel Xeon).", "r²SCAN relaxation, 125 runs (160 atoms): 102 to 936 s each on 16 vCPUs (AMD EPYC, Intel Xeon).", "HSE06 single point, 4 runs (160 atoms): 386 to 855 s each on 16 vCPUs (AMD EPYC, Intel Xeon)."]}